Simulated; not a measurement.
{"formula": "Ba2SrTeO6", "space_group": "R-3", "property": "quasiparticle band gap", "method": {"name": "G₀W₀ from r²SCAN, without phonons or spin–orbit coupling, but for the values that name the coupling", "program": "dft", "known_error": "In our tests on 25 oxides such as SnO₂, CaO and LaAlO₃, G₀W₀ from r²SCAN missed 12 measured band gaps by 0.4 eV on average, either way, and lay 0.3 above 13 edges of absorption."}, "notes": ["For the gap with spin–orbit coupling, each band edge is moved as the coupling moves it in r²SCAN.", "Excitons absorb light below this gap: by some tens of meV in a covalent semiconductor, by up to several tenths of an eV in an oxide, and by 1 to 4 eV where molecular ions or separate groups, such as NO₂⁻ or VO₄³⁻, hold them.", "The DFT code gives the quasiparticle levels, and our own scripts extrapolate them in plane waves and k-points and interpolate them onto a denser mesh of k-points.", "Coordinates of k are in the reciprocal axes of the conventional cell."], "values": {"band_gap_eV": 6.04, "gap_type": "indirect", "valence_top_at": "zone-boundary point k = (0, 0.5, 1)", "conduction_bottom_at": "Γ", "least_direct_gap_eV": 6.17, "least_direct_gap_at": "Γ", "numerical_error_eV": 0.07, "quasiparticle_weight_at_valence_top": 0.77, "quasiparticle_weight_at_conduction_bottom": 0.83, "gap_between_the_same_states_in_r²SCAN_eV": 4.26, "gap_between_the_same_states_with_bare_exchange_eV": 13.9, "band_gap_with_spin_orbit_eV": 6.05, "least_direct_gap_with_spin_orbit_eV": 6.18}, "structure": {"cell": {"a": 6.113, "c": 14.745}, "sites": [["Ba", "6c", 0, 0, 0.2516], ["Sr", "3a", 0, 0, 0], ["Te", "3b", 0, 0, 0.5], ["O", "18f", 0.0399, 0.4721, 0.2422]], "relaxed_in": "r²SCAN", "starting_structure": "a calculated one from the Materials Project"}, "ground_state": {"method": "r²SCAN", "program": "dft", "energy_above_hull_meV_per_atom": 0, "band_gap_eV": 4.26, "band_gap_with_spin_orbit_eV": 4.27, "magnetic_order": "none"}, "notes_on_the_results": {"notes": ["On 50 k-points, with the screening and the empty bands cut off at 100 eV, G₀W₀'s gap is an unconverged 5.85 eV. Extrapolating the mesh, from 16 and 50 points, changes that by −0.01 eV. Extrapolating the basis, by runs with harder PAW files and cutoffs of up to 260 eV on a coarser mesh, and by a remainder that is fitted to higher cutoffs in small cells, changes it by +0.21 eV. The numerical error is about ±0.07 eV, mostly from the basis.", "Spin–orbit coupling changes r²SCAN's gap by under 0.02 eV."]}, "run_times": {"this_property": ["G₀W₀@r²SCAN quasiparticle energies with their ground state, 5 runs (10 atoms): from 7 s (4 k-points, 402 bands, 100 eV screening cutoff) to 63 s (4 k-points, 1,555 bands, 260 eV screening cutoff) on 4 vCPUs (AMD EPYC), summing to 1.9 min.", "G₀W₀@r²SCAN quasiparticle energies with their ground state (10 atoms, 50 k-points, 402 bands, 100 eV screening cutoff): 11 s on 16 vCPUs (AMD EPYC).", "r²SCAN single point with band energies (10 atoms, 4×4×4 k-mesh, bands at 10 k-points): 6 s on 4 vCPUs (AMD EPYC).", "r²SCAN+SOC single point with band energies (10 atoms, 4×4×4 k-mesh, with a search for the band edges over many further k-points): 8 s on 16 vCPUs (AMD EPYC).", "Together these used 13 vCPU-minutes."]}}